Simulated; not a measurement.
{"property": "migration barrier of a dopant or an impurity", "host": "La2O3", "host_structure": "hexagonal", "guest": "Al", "defect": "interstitial Al", "charge": 1, "unpaired_electrons": 0, "choice_of_charge": "A rough first look in r²SCAN tried the charges +3 and +1. This one was taken as the lowest of those over part of the gap. It needn't be the stable one at a given Fermi level.", "definition": "The highest point of the lowest path that was found on which the guest can travel without end in at least one direction, counted from the defect's lowest form (a form is a relaxed local minimum), at a fixed charge and spin. As for diffusion in equilibrium, the path needn't pass through that form, though a guest that starts there has to get out of it first. The guest may take a host atom's site while that atom stays beside it (within 3.3 Å for the lowest form, unless the path has a lower one, and about 4.7 Å on the way, or 0.3 Å more in the larger cell). It leaves out the energy to form the defect, and any trapping at others.", "method": "Plane-wave PAW DFT in our DFT code, on the host's r²SCAN lattice, with the supercell fixed and all atoms free. Forms were relaxed from many starts and joined by climbing-image elastic bands, in r²SCAN at 420 eV, in 90 sites with one mean-value k-point. The search then went on from its low forms and hops in 240 sites with the Γ point. In all it took 117 relaxations and 108 bands in r²SCAN. r²SCAN's barrier is from single points on the deciding structures, at 520 eV with one mean-value k-point. HSE06's adds to each of those the change from r²SCAN to HSE06 in the 90-site cell, where both relaxed the forms and the bands. HSE06 had no search of its own. The barrier has no spin polarisation. Single points at 420 eV, with the searches' k-points, then tested the lowest form and the highest saddle against r²SCAN's triplet and, if that lay under 2.5 eV above, against a start with opposite spins. Warnings about magnetism can come from those. A charged cell has a uniform background, and no correction, which would nearly cancel in a barrier. There is no zero-point, thermal, spin–orbit or added dispersion term.", "known_errors": "Against measured barriers of interstitials, r²SCAN missed 13 in covalent semiconductors, mostly silicon, by 0.11 eV on average (at worst 0.75 too low); 5 of H, Li and He in TiO₂, SnO₂ and In₂O₃ by 0.42 eV on average (at worst 1.15 too low); and 10 loosely measured ones, most in nitrides, by 0.43 eV on average (at worst 1.15 too low). HSE06 did about as well. None was of a halogen or in HfO₂, ZrO₂ or Al₂O₃, and a measured barrier can include trapping or be along a harder direction. The search can miss a lower form or path. A second one, with other random starts and twice the effort, moved 3 of 97 barriers by over 0.1 eV. VASP, on the same structures, came within 0.02 eV of 18 r²SCAN barriers of closed-shell defects in hosts with a gap, on average, and 0.11 at worst.", "doubts": ["Some of these results are doubtful; see the notes after them."], "migration_barrier_eV": {"r2SCAN": 1.1, "HSE06": 1.05}, "r2SCAN_barrier_is_for_travel": "within the (0 0 1) plane", "directions": {"about": "These are r²SCAN's as relaxed, and those by extent count from form A. Directions and planes are in the conventional cell, and stand for their equivalents, which together may span more dimensions than one path does. All but the lowest had a lighter search, and so are upper bounds.", "r2SCAN_barriers_by_extent_of_travel_eV": {"within the (0 0 1) plane": 1.09, "in all three dimensions": 1.84}}, "path": {"about": "Structures and energies here are r²SCAN's as relaxed, before the final single points, and energies count from form A. A letter stands for all of a form's copies by symmetry, and a hop may be taken either way. Up to five of the lowest forms are listed, with those on the path. Other atoms than those named may lie well off their sites.", "forms": {"A": {"r2SCAN_energy_eV": 0.0, "is": "Al between the sites. Nearest to the guest are 3 O at 1.82 to 1.83 Å."}, "B": {"r2SCAN_energy_eV": 0.68, "is": "Al between the sites. Nearest to the guest are 3 O at 1.84 to 1.89 Å."}, "C": {"r2SCAN_energy_eV": 0.78, "is": "Al 0.8 Å from a site of O, with a displaced O atom 1.8 Å from it. Nearest to the guest are 3 O at 1.76 to 1.85 Å."}, "D": {"r2SCAN_energy_eV": 1.17, "is": "Al between the sites, with a displaced La atom 2.8 Å from it. Nearest to the guest are 3 O at 1.80 to 1.89 Å."}, "E": {"r2SCAN_energy_eV": 1.17, "is": "Al between the sites, with a displaced La atom 2.9 Å from it. Nearest to the guest are 3 O at 1.82 to 1.88 Å."}}, "hops": [{"hop": 1, "between": ["A", "C"], "largest_moves": "Al by 1.9 Å, O by 1.4 Å and O by 1.1 Å", "r2SCAN_energies_along_it_eV": [0.0, 0.19, 0.29, 0.53, 0.9, 1.09, 0.87, 0.78], "is_the_highest": true}], "a_sequence_of_hops_that_repeats": [1, 1], "at_the_highest_saddle": "Nearest to the guest are 2 O at 1.74 to 1.76 Å."}, "r2SCAN_as_relaxed_by_sites_in_the_supercell_eV": {"90": 1.27, "240": 1.09, "90, for the larger cell's form and saddle": 1.27}, "structures": {"about": "The cells are the host's r²SCAN ones. The atoms are those within 4.5 Å of the guest, in Å from it, as r²SCAN relaxed them. The saddle needn't lie beside the lowest form.", "space_group": "P-3m1 (164)", "conventional_cell_ang": [[3.936, 0.0, 0.0], [-1.968, 3.408, 0.0], [0.0, 0.0, 6.124]], "supercell_ang": [[15.743, 0.0, 0.0], [-7.872, 13.634, 0.0], [0.0, 0.0, 18.372]], "lowest_form": ["Al 0.00 0.00 0.00", "O -1.18 1.10 -0.85", "O 0.36 -1.57 -0.85", "O -1.09 -0.63 1.32", "La -1.48 -0.85 -2.29", "La -1.21 1.76 1.91", "La 0.92 -1.93 1.91", "O 2.84 -0.84 0.99", "O 0.69 2.88 0.99", "La 0.78 2.67 -1.47", "La 2.71 -0.66 -1.47", "O 0.85 0.49 -3.14", "La 2.61 1.51 1.52", "O 2.83 1.63 -0.91", "O 0.96 0.55 3.25", "O -3.11 -1.79 -0.95", "La -3.12 -1.80 1.53", "O -3.07 2.71 0.92", "O 0.81 -4.01 0.92", "La -3.12 2.65 -1.50", "La 0.74 -4.03 -1.50"], "highest_saddle": ["Al 0.00 0.00 0.00", "O -0.45 -0.30 1.66", "O 1.00 -1.28 -0.68", "O -2.17 -1.08 -0.87", "La -0.82 -0.14 -2.58", "La 1.59 -1.65 1.84", "La -0.63 2.26 1.84", "La -2.64 -1.37 1.53", "O -0.73 2.22 -2.40", "O 3.27 -0.31 0.88", "O 1.23 3.22 0.77", "La 3.20 -0.24 -1.61", "O 1.59 1.15 3.11", "O 1.60 0.69 -3.26", "La 1.31 3.13 -1.66", "O 3.28 2.02 -0.97", "O -2.42 3.16 0.67", "O 1.42 -3.69 0.83", "La 3.26 2.04 1.45", "La 1.32 -3.59 -1.63", "O -2.73 1.07 2.96", "O -0.62 -2.57 -3.23", "O -0.57 -2.82 3.03", "La -0.57 -0.20 4.40", "O -2.59 -3.56 0.74"]}, "notes_on_the_results": {"doubts": ["The lowest form's or the saddle's largest moves, in the smaller cell and then in HSE06, add up to over 0.8 Å, so HSE06's value is less sure."]}, "warnings_in_any_run_including_those_set_aside": {"cutoff_below_recommended": "The cutoff of 420 eV is below the recommended 500 eV.", "neb_end_point": "The first end point is at least 0.027 eV higher than another geometry on the same side of the energy maximum, so the barrier from this end point is underestimated.", "lost_moment": "An atom or the cell lost its initial magnetic moment."}, "run_times": ["a first look at one charge, with several r²SCAN relaxations side by side, in our DFT code (91 atoms): 408 s on 16 vCPUs (AMD EPYC).", "a stretch of the search, which is many r²SCAN relaxations and elastic bands, in our DFT code, 5 runs (91 to 241 atoms): 1,193 to 7,527 s each on 16 vCPUs (AMD EPYC).", "r²SCAN single point, in our DFT code, 2 runs (91 atoms): 34 to 39 s each on 16 vCPUs (AMD EPYC).", "r²SCAN single point, at the higher cutoff and on the finer mesh, in our DFT code, 2 runs (241 atoms): 146 to 189 s each on 16 vCPUs (AMD EPYC).", "relaxations in r²SCAN and then in HSE06, in our DFT code (91 atoms): 186 s on 16 vCPUs (AMD EPYC).", "elastic bands in r²SCAN and then in HSE06, with their ends' relaxations, in our DFT code (91 atoms): 855 s on 16 vCPUs (AMD EPYC).", "HSE06 single point, in our DFT code (91 atoms): 105 s on 16 vCPUs (AMD EPYC).", "r²SCAN single points that test a closed shell against spin-polarised states, in our DFT code (241 atoms): 644 s on 16 vCPUs (AMD EPYC).", "r²SCAN and HSE06 single points that test a closed shell against spin-polarised states, in our DFT code, 2 runs (91 atoms): 556 to 731 s each on 16 vCPUs (AMD EPYC)."]}